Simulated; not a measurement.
{"formula": "NaCaBeF5", "space_group": "C2/c", "property": "Bader charges", "method": {"name": "r²SCAN, with Bader's analysis of the density", "program": "our DFT code", "known_error": "In our tests on over 100 crystals, our DFT code's and VASP's mean charges of an element differed by 0.01 e in the median, and by about 0.3 e at most, in perchlorates, where our DFT code's match a calculation with all the electrons."}, "notes": ["A Bader charge is not an oxidation state: in a salt it's usually smaller, and in an alloy it also counts how the atoms share the space.", "Our own script averages the atoms' charges, and gives any maximum of the density on a bond between two like atoms of a non-metal or metalloid to those atoms.", "The remaining notes are on the crystal's structure and ground state.", "The gap of a halide in r²SCAN is typically 25 to 35% too narrow, by our tests."], "structure": {"cell": {"a": 6.689, "b": 8.897, "c": 7.789, "beta": 110.99}, "sites": [["Na", "4e", 0, 0.3508, 0.25], ["Ca", "4a", 0, 0, 0], ["Be", "4e", 0, 0.6827, 0.25], ["F", "4e", 0, 0.1074, 0.25], ["F", "8f", 0.1266, 0.2127, 0.6641], ["F", "8f", 0.1502, 0.4241, 0.9001]], "relaxed_in": "r²SCAN", "starting_structure": "a calculated one from the Alexandria database"}, "values": {"mean_charges_e": {"Na": 0.92, "Ca": 1.68, "Be": 1.78, "F": -0.88}, "mean_basin_volumes_Å3": {"Na": 9.5, "Ca": 11.6, "Be": 1.3, "F": 17.1}}, "ground_state": {"method": "r²SCAN", "program": "our DFT code", "energy_above_hull_meV_per_atom": 63, "magnetic_order": "none"}, "run_times": {"this_property": ["Our DFT code, r²SCAN single point with Bader charges (16 atoms, 216 k-points): 5 s on 16 vCPUs (AMD EPYC)."]}}